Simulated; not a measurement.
{"formula": "Ca2NiSbO6", "space_group": "P2_1/m", "property": "orbital make-up of the electronic states", "method": {"name": "r²SCAN+U (U = 2.4 eV on Ni), with Löwdin's projections of the states", "program": "our DFT code", "known_error": "In our tests on eleven compounds of Cr to Ni, VASP's U, which acts on other orbitals than our DFT code's, gave the d states 1 to 9 points more of the valence edge, in one made the lowest empty state another band's, and moved the d states' centre up by up to 0.4 eV and the anion's p down by up to 0.6 in the five where those were compared, while another choice of orbitals often changes a share by 10 to 60% of itself."}, "notes": ["Our DFT code projects the states on free atoms' orbitals, made orthogonal by Löwdin's method, and our own script averages over energy, so counts and shares are approximate.", "A shell's centre is the mean energy of the middle 80% of its filled states, over all its element's atoms, and its marks are the means around their 10% and 90% points. Its count includes its share of the bonds, so a formally empty shell has one too.", "What a shell has below the lowest energy that is counted, as in the 2s bands of N, O and F, is left out, so its count can be short.", "Energies are from the Fermi level, and states are counted down to −12 eV, or −17 for Sb 5s. A shell may have gaps between its marks, so its centre is a mean and needn't be a level. Weight in a distant band can pull a mark far out, and the centre too.", "The U lowers the filled states of the shell that it acts on and raises the empty ones, so these figures depend on its size.", "Densities of states are of both spins, and are converged to about 5%, except beside narrow peaks and in dips. Those at the Fermi level are averaged over about 0.1 eV, so beside a steep edge they take in its tail.", "The rest of the states lies in shells that aren't named, such as most elements' outer s, or in no orbital, as between the atoms. Most metals' empty p shells aren't projected on, so their neighbours' counts and shares take in part of that weight.", "The empty d shell of Ca is projected on for the shares, and not for the counts.", "The d shell of Ca is wide enough to take in part of the neighbours' states, so its weight at the Fermi level can be too high.", "These states are calculated without spin–orbit coupling, which would split Sb 5p.", "The remaining notes are on the crystal's structure and ground state.", "r²SCAN+U can choose the wrong magnetic order, or give one to a crystal that really has none."], "caution": "The crystal's structure or ground state is in some doubt; see the notes after the results.", "structure": {"cell": {"a": 5.454, "b": 7.618, "c": 5.542, "beta": 87.85}, "sites": [["Ca", "2e", 0.0178, 0.25, 0.4381], ["Ca", "2e", 0.4936, 0.25, 0.9592], ["Ni", "2a", 0, 0, 0], ["Sb", "2d", 0.5, 0, 0.5], ["O", "2e", 0.5989, 0.25, 0.5329], ["O", "2e", 0.9134, 0.25, 0.0321], ["O", "4f", 0.2012, 0.0473, 0.7043], ["O", "4f", 0.3091, 0.0483, 0.2165]], "relaxed_in": "r²SCAN+U (U = 2.4 eV on Ni)", "starting_structure": "a calculated one from the Alexandria database"}, "values": {"filled_shells": {"Ni 3d": {"electrons_per_atom": 8.1, "centre_eV": -3.26, "lower_mark_eV": -5.1, "upper_mark_eV": -1.0}, "Sb 5s": {"electrons_per_atom": 0.6, "centre_eV": -8.3, "lower_mark_eV": -9.2, "upper_mark_eV": -5.0}, "Sb 5p": {"electrons_per_atom": 1.1, "centre_eV": -4.95, "lower_mark_eV": -6.8, "upper_mark_eV": -2.5}, "O 2p": {"electrons_per_atom": 5.2, "centre_eV": -2.34, "lower_mark_eV": -5.3, "upper_mark_eV": -0.7}}, "states_at_the_fermi_level_per_eV_per_atom": 0.048, "mean_states_per_eV_per_atom_in_ranges_from_the_fermi_level": {"−1.5 to 0 eV": 0.92, "−0.3 to 0 eV": 0.19, "0 to 0.3 eV": 0.11, "0 to 1.5 eV": 0.066}, "shares_at_the_fermi_level_percent": {"O 2p": 75, "Ni 3d": 19, "Ca 3d": 2, "the rest": 3}, "states_at_the_fermi_level_per_eV_per_atom_of_its_element": {"Ca 3d": 0.005, "Ni 3d": 0.09, "Sb 5s": 0.001, "Sb 5p": 0.002, "O 2p": 0.06}}, "ground_state": {"method": "r²SCAN+U", "program": "our DFT code", "energy_above_hull_meV_per_atom": 58, "magnetic_order": "ferromagnetic", "kind_of_order_is_decided_in_this_method": false}, "notes_on_the_results": {"notes": ["Within 1.5 eV of the Fermi level the density of states, per eV and atom and averaged over about 0.1 eV, is highest (1.65) at −0.85 eV. It stays above half of that from −1.73 to −0.48 eV, which reaches beyond those 1.5 eV. Within 1.5 eV of the Fermi level it is lowest (0.019) at the upper end of that range.", "The remaining notes are on the crystal's structure and ground state.", "The magnetic order is undecided, since the lowest states are too close to rank with confidence.", "The electrons with a U may settle in several states, and this is the lowest that a search found in this cell.", "The crystal comes out as a metal with its U, which suits insulators: a U favours moments, and an order of charges or orbitals that would open a gap can be missed."]}, "run_times": {"this_property": ["Our DFT code, r²SCAN+U single point with density of states, 2 runs (20 atoms, 245 k-points, 1,296-point k-mesh for the density of states, spin-polarised): 2.0 to 3.2 min each on 16 vCPUs (AMD EPYC).", "Of these, the runs added for the analysis of the shells (methods run: r²SCAN+U) used 33 vCPU-minutes.", "Of these, the runs added for the analysis of the Fermi level (methods run: r²SCAN+U) used 51 vCPU-minutes.", "A calculation may also rest on runs that weren't added for it."]}}